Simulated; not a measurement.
{"formula": "Ni2MnTe6", "space_group": "C2/m", "property": "band gap", "method": {"name": "HSE06, without phonons or spin–orbit coupling", "program": "dft", "known_error": "In our tests HSE06 left no gap in two magnets that are measured to have one of about 1 eV or more."}, "notes": ["The calculation keeps the crystal's symmetry, so it could miss a gap that needs orbitals or charges to order, or atoms to pair.", "The remaining notes are on the crystal's structure and ground state.", "r²SCAN+rVV10 can give a metal moments that are too large, or that the real one lacks, and can choose the wrong order."], "caution": "The crystal's structure or ground state is in some doubt; see the notes after the results.", "values": {"band_gap_eV": 0.0}, "structure": {"cell": {"a": 12.096, "b": 3.794, "c": 10.676, "beta": 114.11}, "sites": [["Ni", "4i", 0.333, 0, 0.6653], ["Mn", "2a", 0, 0, 0], ["Te", "4i", 0.009, 0, 0.257], ["Te", "4i", 0.3213, 0, 0.4214], ["Te", "4i", 0.3268, 0, 0.9042]], "relaxed_in": "r²SCAN+rVV10", "starting_structure": "a calculated one from the Alexandria database"}, "ground_state": {"method": "r²SCAN+rVV10", "program": "dft", "energy_above_hull_meV_per_atom": 37, "band_gap_eV": 0.0, "band_gap_with_spin_orbit_eV": 0.0, "magnetic_order": "antiferromagnetic", "kind_of_order_is_decided_in_this_method": false}, "notes_on_the_results": {"notes": ["The remaining notes are on the crystal's structure and ground state.", "Started from a learned potential's guess instead, DFT relaxes the crystal into another form, with space group C2/m and 24.02 Å³ per atom, which is 7 meV per atom lower, and which the energy above the hull doesn't count.", "The magnetic order is undecided, since the lowest states are too close to rank with confidence."]}, "run_times": {"this_property": ["HSE06 single point with band energies, 2 runs (18 atoms, 48 k-points, bands at 6 k-points, spin-polarised): 1.7 to 1.9 min each on 32 vCPUs (AMD EPYC).", "PBEsol+U single point, 2 runs (18 atoms, 8 k-points, spin-polarised): 10 to 13 s each on 4 vCPUs (AMD EPYC).", "PBEsol+U search for the lowest filling of the orbitals (18 atoms, 8 k-points, spin-polarised, light settings): 67 s on 4 vCPUs (AMD EPYC).", "Together these used 2.0 vCPU-hours."]}}